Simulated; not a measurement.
{"series": "On surfaces of AlF₃, a metal atom takes 1 OiPr in exchange for the surface's halide", "what_changes": "the face or the site", "about": "These values are gathered from the members' own records, and the series may have further members that aren't given here. A pair of members is compared in the methods that have both. The methods disagree on it if two put it in opposite orders, each by more than any stated margin, and it's otherwise too close to tell if one is within that margin. Signs are counted likewise. A percentage is null where the mean size is within the margin. Agreement between methods doesn't show that they're right.", "quantities": [{"quantity": "the energy to take up the last ligand from its acid, in eV", "methods_and_checks": ["A model of a step in thermal atomic layer etching. Materials and reagents are varied systematically, so this pair needn't be a known or workable etch. Each value is the energy of its equation's right side less the left, so a large positive one is a very unfavourable step. What isn't in square brackets is a gas. Each gas is the one written molecule, though some would condense or form dimers, as those of Al and Ga do strongly. Plane-wave PAW DFT, with no zero-point terms. Learned potentials proposed the structures, r²SCAN+rVV10 converged them, and any other method is a single point on those. RPBE has no dispersion term, so can put a state that dispersion binds, as it does a large adsorbed molecule, far too high. This sort missed our check against the temperatures at which chlorosilanes and TiCl₄ begin to etch fluoride powders, which tests only an order. Over 17 cases, the energy of an atom's whole removal from one flat face in r²SCAN+rVV10 put 28 of 38 like pairs (74%) in the measured order, where the mark was 75% and chance gives 50%. Those cases rest on seven slabs, and no other ligand or sort of surface was tested. With two or more ligands on the atom, one search alone can miss a far lower form. "], "members": [{"member": "α-AlF₃(01-12) at its fivefold site", "note": "[surface] + iPrOH → [Al with 1 OiPr] + HF. OiPr is isopropoxide.", "r²SCAN+rVV10": -0.09, "HSE06-D3(BJ)": -0.05, "rev-vdW-DF2": -0.03, "RPBE": 0.77, "ωB97M-V": -0.15}, {"member": "α-AlF₃(01-12) at its sixfold site", "note": "[surface] + iPrOH → [Al with 1 OiPr] + HF. OiPr is isopropoxide.", "r²SCAN+rVV10": -0.09, "HSE06-D3(BJ)": -0.05, "rev-vdW-DF2": -0.03, "RPBE": 0.77, "ωB97M-V": -0.15}, {"member": "α-AlF₃(01-12) with one added AlF₃ unit", "note": "[surface] + iPrOH → [Al with 1 OiPr] + HF. OiPr is isopropoxide.", "r²SCAN+rVV10": -0.15, "HSE06-D3(BJ)": -0.17, "rev-vdW-DF2": -0.14, "RPBE": 0.48, "ωB97M-V": -0.22}], "agreement": {"margin": 0.03, "all methods but RPBE": {"on_each_member's_sign": {"agree": 1, "disagree": 0, "too_close_to_tell": 2}, "on_each_pair's_order": {"agree": 2, "disagree": 0, "too_close_to_tell": 1}}, "all methods": {"on_each_member's_sign": {"agree": 0, "disagree": 3}, "on_each_pair's_order": {"agree": 2, "disagree": 0, "too_close_to_tell": 1}}, "HSE06-D3(BJ) against r²SCAN+rVV10": {"on_each_member's_sign": {"agree": 3, "disagree": 0}, "on_each_pair's_order": {"agree": 2, "disagree": 0, "too_close_to_tell": 1}, "mean_difference": 0.02, "mean_absolute_difference_as_percent_of_the_mean_size": 30.3, "mean_absolute_difference_in_changes_between_members_as_percent_of_their_mean_size": 100.0}, "rev-vdW-DF2 against r²SCAN+rVV10": {"on_each_member's_sign": {"agree": 1, "disagree": 0, "too_close_to_tell": 2}, "on_each_pair's_order": {"agree": 2, "disagree": 0, "too_close_to_tell": 1}, "mean_difference": 0.0433, "mean_absolute_difference_as_percent_of_the_mean_size": 39.4, "mean_absolute_difference_in_changes_between_members_as_percent_of_their_mean_size": 83.3}, "ωB97M-V against r²SCAN+rVV10": {"on_each_member's_sign": {"agree": 3, "disagree": 0}, "on_each_pair's_order": {"agree": 2, "disagree": 0, "too_close_to_tell": 1}, "mean_difference": -0.0633, "mean_absolute_difference_as_percent_of_the_mean_size": 57.6, "mean_absolute_difference_in_changes_between_members_as_percent_of_their_mean_size": 16.7}, "RPBE against r²SCAN+rVV10": {"on_each_member's_sign": {"agree": 0, "disagree": 3}, "on_each_pair's_order": {"agree": 2, "disagree": 0, "too_close_to_tell": 1}, "mean_difference": 0.783, "mean_absolute_difference_as_percent_of_the_mean_size": 712.1, "mean_absolute_difference_in_changes_between_members_as_percent_of_their_mean_size": 383.3}}}, {"quantity": "the energy for the atom to leave with its ligands, in eV", "methods_and_checks": ["A model of a step in thermal atomic layer etching. Materials and reagents are varied systematically, so this pair needn't be a known or workable etch. Each value is the energy of its equation's right side less the left, so a large positive one is a very unfavourable step. What isn't in square brackets is a gas. Each gas is the one written molecule, though some would condense or form dimers, as those of Al and Ga do strongly. Plane-wave PAW DFT, with no zero-point terms. Learned potentials proposed the structures, r²SCAN+rVV10 converged them, and any other method is a single point on those. RPBE has no dispersion term, so can put a state that dispersion binds, as it does a large adsorbed molecule, far too high. This sort missed our check against the temperatures at which chlorosilanes and TiCl₄ begin to etch fluoride powders, which tests only an order. Over 17 cases, the energy of an atom's whole removal from one flat face in r²SCAN+rVV10 put 28 of 38 like pairs (74%) in the measured order, where the mark was 75% and chance gives 50%. Those cases rest on seven slabs, and no other ligand or sort of surface was tested. With two or more ligands on the atom, one search alone can miss a far lower form. "], "members": [{"member": "α-AlF₃(01-12) at its fivefold site", "note": "[Al with 1 OiPr] → [vacancy] + AlF₂(OiPr). In r²SCAN+rVV10 the vacancy can heal by 0.7 eV.", "r²SCAN+rVV10": 6.25, "HSE06-D3(BJ)": 5.71, "rev-vdW-DF2": 5.24, "RPBE": 3.0, "ωB97M-V": 6.06}, {"member": "α-AlF₃(01-12) at its sixfold site", "note": "[Al with 1 OiPr] → [vacancy] + AlF₂(OiPr). In r²SCAN+rVV10 the vacancy can heal by 0.8 eV.", "r²SCAN+rVV10": 6.32, "HSE06-D3(BJ)": 5.78, "rev-vdW-DF2": 5.3, "RPBE": 3.07, "ωB97M-V": 6.12}, {"member": "α-AlF₃(01-12) with one added AlF₃ unit", "note": "[Al with 1 OiPr] → [vacancy] + AlF₂(OiPr).", "r²SCAN+rVV10": 4.13, "HSE06-D3(BJ)": 3.79, "rev-vdW-DF2": 3.44, "RPBE": 1.87, "ωB97M-V": 3.98}], "agreement": {"margin": 0.03, "all methods but RPBE": {"on_each_member's_sign": {"agree": 3, "disagree": 0}, "on_each_pair's_order": {"agree": 3, "disagree": 0}}, "all methods": {"on_each_member's_sign": {"agree": 3, "disagree": 0}, "on_each_pair's_order": {"agree": 3, "disagree": 0}}, "HSE06-D3(BJ) against r²SCAN+rVV10": {"on_each_member's_sign": {"agree": 3, "disagree": 0}, "on_each_pair's_order": {"agree": 3, "disagree": 0}, "mean_difference": -0.473, "mean_absolute_difference_as_percent_of_the_mean_size": 8.5, "mean_absolute_difference_in_changes_between_members_as_percent_of_their_mean_size": 9.1}, "rev-vdW-DF2 against r²SCAN+rVV10": {"on_each_member's_sign": {"agree": 3, "disagree": 0}, "on_each_pair's_order": {"agree": 3, "disagree": 0}, "mean_difference": -0.907, "mean_absolute_difference_as_percent_of_the_mean_size": 16.3, "mean_absolute_difference_in_changes_between_members_as_percent_of_their_mean_size": 15.1}, "ωB97M-V against r²SCAN+rVV10": {"on_each_member's_sign": {"agree": 3, "disagree": 0}, "on_each_pair's_order": {"agree": 3, "disagree": 0}, "mean_difference": -0.18, "mean_absolute_difference_as_percent_of_the_mean_size": 3.2, "mean_absolute_difference_in_changes_between_members_as_percent_of_their_mean_size": 2.3}, "RPBE against r²SCAN+rVV10": {"on_each_member's_sign": {"agree": 3, "disagree": 0}, "on_each_pair's_order": {"agree": 3, "disagree": 0}, "mean_difference": -2.92, "mean_absolute_difference_as_percent_of_the_mean_size": 52.5, "mean_absolute_difference_in_changes_between_members_as_percent_of_their_mean_size": 45.2}}}, {"quantity": "the energy of the whole removal from this site, in eV", "methods_and_checks": ["A model of a step in thermal atomic layer etching. Materials and reagents are varied systematically, so this pair needn't be a known or workable etch. Each value is the energy of its equation's right side less the left, so a large positive one is a very unfavourable step. What isn't in square brackets is a gas. Each gas is the one written molecule, though some would condense or form dimers, as those of Al and Ga do strongly. Plane-wave PAW DFT, with no zero-point terms. Learned potentials proposed the structures, r²SCAN+rVV10 converged them, and any other method is a single point on those. RPBE has no dispersion term, so can put a state that dispersion binds, as it does a large adsorbed molecule, far too high. This sort missed our check against the temperatures at which chlorosilanes and TiCl₄ begin to etch fluoride powders, which tests only an order. Over 17 cases, the energy of an atom's whole removal from one flat face in r²SCAN+rVV10 put 28 of 38 like pairs (74%) in the measured order, where the mark was 75% and chance gives 50%. Those cases rest on seven slabs, and no other ligand or sort of surface was tested. With two or more ligands on the atom, one search alone can miss a far lower form. "], "members": [{"member": "α-AlF₃(01-12) at its fivefold site", "note": "[surface] + iPrOH → [vacancy] + AlF₂(OiPr) + HF. In r²SCAN+rVV10 the vacancy can heal by 0.7 eV.", "r²SCAN+rVV10": 6.16, "HSE06-D3(BJ)": 5.66, "rev-vdW-DF2": 5.21, "RPBE": 3.77, "ωB97M-V": 5.91}, {"member": "α-AlF₃(01-12) at its sixfold site", "note": "[surface] + iPrOH → [vacancy] + AlF₂(OiPr) + HF. In r²SCAN+rVV10 the vacancy can heal by 0.8 eV.", "r²SCAN+rVV10": 6.23, "HSE06-D3(BJ)": 5.73, "rev-vdW-DF2": 5.26, "RPBE": 3.85, "ωB97M-V": 5.97}, {"member": "α-AlF₃(01-12) with one added AlF₃ unit", "note": "[surface] + iPrOH → [vacancy] + AlF₂(OiPr) + HF.", "r²SCAN+rVV10": 3.98, "HSE06-D3(BJ)": 3.62, "rev-vdW-DF2": 3.3, "RPBE": 2.35, "ωB97M-V": 3.76}], "agreement": {"margin": 0.03, "all methods but RPBE": {"on_each_member's_sign": {"agree": 3, "disagree": 0}, "on_each_pair's_order": {"agree": 3, "disagree": 0}}, "all methods": {"on_each_member's_sign": {"agree": 3, "disagree": 0}, "on_each_pair's_order": {"agree": 3, "disagree": 0}}, "HSE06-D3(BJ) against r²SCAN+rVV10": {"on_each_member's_sign": {"agree": 3, "disagree": 0}, "on_each_pair's_order": {"agree": 3, "disagree": 0}, "mean_difference": -0.453, "mean_absolute_difference_as_percent_of_the_mean_size": 8.3, "mean_absolute_difference_in_changes_between_members_as_percent_of_their_mean_size": 6.2}, "rev-vdW-DF2 against r²SCAN+rVV10": {"on_each_member's_sign": {"agree": 3, "disagree": 0}, "on_each_pair's_order": {"agree": 3, "disagree": 0}, "mean_difference": -0.867, "mean_absolute_difference_as_percent_of_the_mean_size": 15.9, "mean_absolute_difference_in_changes_between_members_as_percent_of_their_mean_size": 12.9}, "ωB97M-V against r²SCAN+rVV10": {"on_each_member's_sign": {"agree": 3, "disagree": 0}, "on_each_pair's_order": {"agree": 3, "disagree": 0}, "mean_difference": -0.243, "mean_absolute_difference_as_percent_of_the_mean_size": 4.5, "mean_absolute_difference_in_changes_between_members_as_percent_of_their_mean_size": 1.8}, "RPBE against r²SCAN+rVV10": {"on_each_member's_sign": {"agree": 3, "disagree": 0}, "on_each_pair's_order": {"agree": 3, "disagree": 0}, "mean_difference": -2.13, "mean_absolute_difference_as_percent_of_the_mean_size": 39.1, "mean_absolute_difference_in_changes_between_members_as_percent_of_their_mean_size": 33.8}}}]}